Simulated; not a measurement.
{"fragment": "AlI3", "formula": "AlI3", "covered_by": "Al*, 16 in the cell, or 15.8 a nm²", "face": "RhAl(110)", "about": "Part of a network of reactions for the thermal atomic layer deposition of RhAl on itself. The slab was cut from the crystal at rev-vdW-DF2's lattice (a = 2.990 Å), and is 6.4 Å thick, with its lowest 50% of atoms held and Al and Rh outermost. In rev-vdW-DF2 it had the lowest surface energy of 8 endings of 5 low-index faces that aren't polar, each in its smallest cell, at chemical potentials midway between those of the film's equilibria with its two neighbouring solids. In rev-vdW-DF2's tests of this slab with Cl, CO and an adatom, a finer k-mesh than the energies' moved an energy of adsorption by up to 0.04 eV (2.3%), a wider cell (where the site was the same) by 0.009 eV (0.5%), and more held layers by 0.06 eV (3.7%), where the percentages are of those energies' mean size.", "method": "Plane-wave PAW DFT in our DFT code. rev-vdW-DF2 made the structures and vibrations, from starts that learned potentials proposed, and r²SCAN+rVV10, optB88-vdW and RPBE are single points on those structures. optB88-vdW is close kin to rev-vdW-DF2, so their agreement shows little. RPBE has no dispersion, so it binds large fragments too weakly, to the slab and to each other. A star marks what is adsorbed. Energies are electronic, with no zero-point energy unless they say so. PET-MAD ran with D3 dispersion. The slab is Al32Rh32, with its lowest 32 atoms held, in a cell of 1.01 nm² by 25 Å, with a dipole correction. Its k-mesh is 2×2 shifted for structures and 3×3 for energies, which are extrapolated from a Gaussian smearing of 0.2 eV. Each energy had a search for lower electronic states. rev-vdW-DF2's also tested for a magnet, and the other methods have spin only where it found one. In a bond or a structure the slab's atoms are marked (s) and the layer's (l), and z is from the slab's highest atom under the layer alone. Atoms count as bonded within 1.22 times the sum of their covalent radii plus 0.1 Å, and hollows of different stacking aren't told apart. Wavenumbers are with the slab held still, so by the reduced mass the stretch of a bond to one of its atoms is too low, by up to about half where that atom is much the lighter. The layer is held still too, so the stretch of a heavy atom's bond to one of its light atoms can be several times too low. The layer serves as the surface. Its atoms stay near their places in the lowest arrangement found in which all touch the slab, and none of the slab's moves by over about 1.8 Å. Each energy is taken against that layer alone. Whatever the equation names is added to the whole layer. Whether such a layer would form, or last at a process's temperature, isn't tested here.", "the_layer_alone_in_rev-vdW-DF2": {"copies_by_their_bonds": {"Al to 1 Al and 1 Rh": 4, "Al to 1 Al and 2 Rh": 4, "Al to 2 Al and 1 Rh": 4, "Al to 2 Al": 2, "Al to 2 Al and 2 Rh": 2}, "contacts_of_bonding_length_between_copies": {"Al–Al": 48}}, "known_errors": ["Against 9 binding energies of H, O and small molecules on Ru, Rh and Ir, derived from measurements, the mean absolute error was 0.33 eV (29% of the mean size) in rev-vdW-DF2, 0.49 (43%) in r²SCAN+rVV10, 0.33 (29%) in optB88-vdW and 0.29 (25%) in RPBE. In rev-vdW-DF2, all of them were too strong. RPBE's error is mostly that of NH₃ and two alkanes, which it binds too weakly or not at all. In rev-vdW-DF2, 7 differences between them of over 0.2 eV (0.61 on average) were 25% off, and 100% had the right sign. So rev-vdW-DF2 missed our pass mark (0.2 eV and 25%, with differences under 50% off and 85% right in sign). Trends between faces are barely tested. No measured case had a halogen, a precursor or a large ligand, or was on Mo or a compound.", "In all 26 whole reactions that were checked against tabulated enthalpies (of metal halides, carbonyls and RuO₄), all four methods put the way from the gaseous precursor to the film too far uphill, by a mean 1.6 to 1.9 eV a molecule (47% to 57% of the mean size). Their spread doesn't show this error, and how it's shared among the steps is unknown.", "That check is of clean faces. Among spectators only two values were checked, water's binding among O on Ru and CO's barrier to burning among O on Rh (with 0.44 of a layer, against the measured 0.5), and the mean absolute error was 0.18 eV (20% of the mean size) in rev-vdW-DF2, 0.33 (37%) in r²SCAN+rVV10, 0.18 (21%) in optB88-vdW and 0.27 (30%) in RPBE. These are too few for a pass.", "A lower arrangement may exist. A fragment that is no step's reactant has seldom had such a start.", "Of 161 random states and tops on covered faces, a search twice as long from another seed found one lower by over 0.1 eV for 29 (18%), by 1.12 eV at most, and only a higher one for 25. It found one for 1 of the 2 that had none.", "In 14 random cases with no spin in the narrower cells, VASP's r²SCAN+rVV10 gave the saddles' heights over their two ends within 0.008 eV of this program's on average (1.0% of their mean size), and 0.04 eV at worst."], "search": "The learned potential PET-MAD relaxed 112 starts, and then 64 changes to the lowest. The starts brought the free molecule down onto the layer, and as that could bond its centre to the surface, 48 more were docked. Another learned potential relaxed the lowest again, with more starts. DFT relaxed 5 of the proposed structures.", "reaction": "AlI3(g) → AlI3*", "its_energy_eV": {"covered": {"rev-vdW-DF2": -2.42, "r²SCAN+rVV10": -2.02, "optB88-vdW": -2.56, "RPBE": -1.35, "range": "1.21 eV, 58% of their mean size (0.54 eV without RPBE)", "signs": "agree"}, "clean": {"rev-vdW-DF2": -3.07, "r²SCAN+rVV10": -3.33, "optB88-vdW": -2.98, "RPBE": -1.58}}, "rise_from_the_clean_face_eV": {"rev-vdW-DF2": 0.64, "r²SCAN+rVV10": 1.31, "optB88-vdW": 0.42, "RPBE": 0.24, "range": "1.07 eV, 164% of their mean size (0.89 eV without RPBE)", "signs": "agree"}, "in_rev-vdW-DF2": {"bonded": "Al to 4 Al; I to 1 Al (×3)", "bonded_on_the_clean_face": "Al to 2 Al and 1 Rh; I to 1 Rh (×3)", "bonds_to_the_slab_Å": {"Al1–Al(l)": [2.62, 2.89, 2.89, 3.05], "I2–Al(l)": [2.75], "I3–Al(l)": [2.81], "I4–Al(l)": [2.75]}, "own_bonds_Å": {"Al1–I2": 2.85, "Al1–I3": 2.7, "Al1–I4": 2.85}, "bader_charge_e": -1.18, "bader_charges_e": {"Al1": 0.94, "I2": -0.7, "I3": -0.71, "I4": -0.7}, "work_function_eV": {"the_layer_alone": 4.21, "with_it": 4.49}, "structure_Å": "Al1 0.00 0.00 4.34; I2 0.18 2.48 5.74; I3 1.87 -1.32 5.78; I4 -2.28 -0.99 5.74; Al(l) -1.20 0.85 2.17; Al(l) 1.47 0.94 2.03; Al(l) 2.24 -1.58 3.00; Al(l) -0.39 -1.69 2.03; Al(l) 0.59 3.29 3.15; Al(l) -2.90 -1.64 3.15"}, "doubts": ["Some of these results are doubtful; see the notes after them."], "notes_on_the_results": {"doubts": ["AlI3* moves distant atoms of the slab or the layer by up to 0.52 Å, so its energy may include a change of the face itself.", "In rev-vdW-DF2 3 of 4 starts of AlI3* on the clean face didn't stay as they were. The lowest of those became AlI2* + I*, 0.26 eV below the given state, which may be short-lived.", "On PET-MAD 93 of 112 starts of AlI3* on the clean face broke up, so it may split as it lands. Its state is only the lowest that stayed whole."]}, "run_times": ["a search for a fragment's layers with the learned potential PET-MAD (84 atoms): 952 s on 16 vCPUs (AMD EPYC).", "anneals by molecular dynamics, and relaxations with a learned potential, and not DFT (80 atoms): 127 s on one shared H100.", "relaxations with a learned potential, and not DFT, 2 runs (80 to 84 atoms): 1 to 9 s each on one shared H100.", "rev-vdW-DF2 relaxation of a slab in our DFT code, 8 runs (80 to 84 atoms): 39 to 164 s each on 16 vCPUs (AMD EPYC, Intel Xeon).", "rev-vdW-DF2 single point on a slab in our DFT code, with a search for lower electronic states, 5 runs (80 to 84 atoms): 18 to 294 s each on 16 vCPUs (AMD EPYC, Intel Xeon).", "a search for a fragment's poses with the learned potential PET-MAD (84 atoms): 924 s on 16 vCPUs (AMD EPYC).", "r²SCAN+rVV10 single point on a slab in our DFT code, with a search for lower electronic states, 2 runs (80 to 84 atoms): 91 to 130 s each on 16 vCPUs (AMD EPYC, Intel Xeon).", "optB88-vdW single point on a slab in our DFT code, with a search for lower electronic states, 2 runs (80 to 84 atoms): 31 to 45 s each on 16 vCPUs (AMD EPYC, Intel Xeon).", "RPBE single point on a slab in our DFT code, with a search for lower electronic states, 2 runs (80 to 84 atoms): 27 to 141 s each on 16 vCPUs (AMD EPYC, Intel Xeon).", "rev-vdW-DF2 force constants of an adsorbate by finite differences in our DFT code (84 atoms): 197 s on 16 vCPUs (AMD EPYC)."]}